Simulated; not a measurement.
{"material": "amorphous Ti₁O₁.₇₁N₀.₁₉ on GaN", "family": "amorphous insulators on GaN and silicon carbide", "design": {"channel": "GaN", "host": "Ti", "guest": null, "share": 0.3, "nitrogen": 0.1}, "what": "one periodic stack of amorphous Ti₁O₁.₇₁N₀.₁₉ and GaN(0001), with two interfaces", "formula": "Ga120Ti38H18N128O73", "method": "Quenched from the melt with the learned potential PET-MAD, and partly relaxed in r²SCAN with the channel's inner planes held. The barriers use this stack's line-up, HSE06 edges for the channel, and dielectric-dependent PBE0 edges for the vibrating glass. The channel is two mirrored halves, whose backs are capped with hydrogen and face each other across a gap.", "check_against_measurements": {"summary": "Barriers for holes were compared with 18 photoemission values from three groups, mostly of simple oxides on GaN. A change of insulator within one group's values was 0.63 eV off, against 1.03 eV for predicting no change, but among the metal oxides alone it was hardly better than predicting no change. Barriers for electrons failed the same check (1.6 eV off, no better than no change), and oxynitrides, the interface's own dipole and the other properties are unchecked.", "properties": {"barrier for holes": {"bar": "missed, with an error in a change of 0.63 eV, where 0.5 was allowed and predicting no change gives 1.03", "least_change_taken_as_resolved": "0.65 eV"}}, "failed": {"barrier for electrons": "an error in a change of 1.63 eV, against a bar of 0.50 and 1.60 for predicting no change"}}, "known_limit": "Against 12 measured cases on GaN and SiC, ten of this method's conduction edges were within about 0.8 eV, as often high as low. MgO's was about 3 eV too low, and that of an oxide of Al and Ti 1.5 eV too high. So a change in the barrier for electrons between insulators was no better than predicting none.", "caveats": ["By our own rule, a cell is partly crystallised if its cations' strongest Bragg peak is over half a perfect crystal's. Glassy ones have 0.15 to 0.4 of it, and some lie between.", "The hybrid's gaps of these glasses can miss those of real films by about 2 eV either way. Silica's is 9.9 eV against a measured 8.9 (Afanas'ev and Stesmans, 2000), and MgO's barriers on GaN are 2.3 eV for holes and 0.1 for electrons, against a measured 1.2 and 2.8 (Supardan and colleagues, 2019)."], "against_photoemission": "This very pair wasn't compared. In the check's TiO₂ on GaN, the insulator's conduction edge over the channel's valence edge is 0.53 eV above one group's measured value, and the barrier for holes is 0.34 eV above one group's measured value. Nitrogen moves the valence edge, and this design may miss by another amount.", "quench_ps": 13.8, "partly_crystallised": false, "strongest_bragg_peak_of_the_cations": 0.268, "barriers_ev": {"electrons": 0.297, "holes": 0.461}, "r2scan_gap_at_one_k_point_ev": 1.996, "largest_force_left_ev_angstrom": 0.082, "structure_from_learned_potential": {"lattice_angstrom": [[9.567, 5.524, 0.0], [-9.567, 5.524, 0.0], [0.0, 0.0, 46.168]], "sites_fractional": [["Ga", 0.9962, 0.5049, 0.6086], ["Ga", 0.1633, 0.8368, 0.6072], ["Ga", 0.9992, 0.0043, 0.6063], ["Ga", 0.1631, 0.3356, 0.6078], ["Ga", 0.3274, 0.6676, 0.6079], ["Ga", 0.3277, 0.1684, 0.608], ["Ga", 0.4953, 0.5045, 0.6079], ["Ga", 0.6655, 0.8363, 0.6086], ["Ga", 0.4975, 0.0048, 0.6056], ["Ga", 0.6639, 0.3376, 0.6084], ["Ga", 0.8318, 0.6716, 0.6076], ["Ga", 0.8263, 0.1676, 0.6085], ["N", 0.163, 0.6696, 0.5937], ["N", 0.329, 0.0018, 0.5929], ["N", 0.1642, 0.1701, 0.5932], ["N", 0.331, 0.5045, 0.5932], ["N", 0.4974, 0.8349, 0.5949], ["N", 0.4961, 0.3367, 0.595], ["N", 0.6646, 0.6699, 0.594], ["N", 0.8306, 0.0037, 0.5941], ["N", 0.6644, 0.1715, 0.5932], ["N", 0.8302, 0.5041, 0.5939], ["N", 0.9977, 0.8357, 0.5932], ["N", 0.9931, 0.3353, 0.5952], ["Ga", 0.1662, 0.6669, 0.5516], ["Ga", 0.3323, 0.0001, 0.5512], ["Ga", 0.1668, 0.1673, 0.5514], ["Ga", 0.3333, 0.5007, 0.5515], ["Ga", 0.4996, 0.8329, 0.5519], ["Ga", 0.4996, 0.3338, 0.5521], ["Ga", 0.6665, 0.667, 0.5518], ["Ga", 0.8328, 0.0005, 0.5517], ["Ga", 0.6671, 0.1678, 0.5513], ["Ga", 0.8332, 0.5005, 0.5518], ["Ga", 0.9998, 0.8332, 0.5513], ["Ga", 0.999, 0.3336, 0.5523], ["N", 0.0, 0.5, 0.5376], ["N", 0.1667, 0.8333, 0.5376], ["N", 0.0, 0.0, 0.5376], ["N", 0.1667, 0.3333, 0.5376], ["N", 0.3333, 0.6667, 0.5376], ["N", 0.3333, 0.1667, 0.5376], ["N", 0.5, 0.5, 0.5376], ["N", 0.6667, 0.8333, 0.5376], ["N", 0.5, 0.0, 0.5376], ["N", 0.6667, 0.3333, 0.5376], ["N", 0.8333, 0.6667, 0.5376], ["N", 0.8333, 0.1667, 0.5376], ["Ga", 0.0, 0.5, 0.4952], ["Ga", 0.1667, 0.8333, 0.4952], ["Ga", 0.0, 0.0, 0.4952], ["Ga", 0.1667, 0.3333, 0.4952], ["Ga", 0.3333, 0.6667, 0.4952], ["Ga", 0.3333, 0.1667, 0.4952], ["Ga", 0.5, 0.5, 0.4952], ["Ga", 0.6667, 0.8333, 0.4952], ["Ga", 0.5, 0.0, 0.4952], ["Ga", 0.6667, 0.3333, 0.4952], ["Ga", 0.8333, 0.6667, 0.4952], ["Ga", 0.8333, 0.1667, 0.4952], ["N", 0.1667, 0.6667, 0.4814], ["N", 0.3333, 1.0, 0.4814], ["N", 0.1667, 0.1667, 0.4814], ["N", 0.3333, 0.5, 0.4814], ["N", 0.5, 0.8333, 0.4814], ["N", 0.5, 0.3333, 0.4814], ["N", 0.6667, 0.6667, 0.4814], ["N", 0.8333, 1.0, 0.4814], ["N", 0.6667, 0.1667, 0.4814], ["N", 0.8333, 0.5, 0.4814], ["N", 0.0, 0.8333, 0.4814], ["N", 1.0, 0.3333, 0.4814], ["Ga", 0.1667, 0.6667, 0.439], ["Ga", 0.3333, 1.0, 0.439], ["Ga", 0.1667, 0.1667, 0.439], ["Ga", 0.3333, 0.5, 0.439], ["Ga", 0.5, 0.8333, 0.439], ["Ga", 0.5, 0.3333, 0.439], ["Ga", 0.6667, 0.6667, 0.439], ["Ga", 0.8333, 1.0, 0.439], ["Ga", 0.6667, 0.1667, 0.439], ["Ga", 0.8333, 0.5, 0.439], ["Ga", 0.0, 0.8333, 0.439], ["Ga", 1.0, 0.3333, 0.439], ["N", 0.0, 0.5, 0.4251], ["N", 0.1667, 0.8333, 0.4251], ["N", 0.0, 0.0, 0.4251], ["N", 0.1667, 0.3333, 0.4251], ["N", 0.3333, 0.6667, 0.4251], ["N", 0.3333, 0.1667, 0.4251], ["N", 0.5, 0.5, 0.4251], ["N", 0.6667, 0.8333, 0.4251], ["N", 0.5, 0.0, 0.4251], ["N", 0.6667, 0.3333, 0.4251], ["N", 0.8333, 0.6667, 0.4251], ["N", 0.8333, 0.1667, 0.4251], ["Ga", 0.0, 0.5, 0.3827], ["Ga", 0.1667, 0.8333, 0.3827], ["Ga", 0.0, 0.0, 0.3827], ["Ga", 0.1667, 0.3333, 0.3827], ["Ga", 0.3333, 0.6667, 0.3827], ["Ga", 0.3333, 0.1667, 0.3827], ["Ga", 0.5, 0.5, 0.3827], ["Ga", 0.6667, 0.8333, 0.3827], ["Ga", 0.5, 0.0, 0.3827], ["Ga", 0.6667, 0.3333, 0.3827], ["Ga", 0.8333, 0.6667, 0.3827], ["Ga", 0.8333, 0.1667, 0.3827], ["N", 0.1667, 0.6667, 0.3688], ["N", 0.3333, 1.0, 0.3688], ["N", 0.1667, 0.1667, 0.3688], ["N", 0.3333, 0.5, 0.3688], ["N", 0.5, 0.8333, 0.3688], ["N", 0.5, 0.3333, 0.3688], ["N", 0.6667, 0.6667, 0.3688], ["N", 0.8333, 1.0, 0.3688], ["N", 0.6667, 0.1667, 0.3688], ["N", 0.8333, 0.5, 0.3688], ["N", 0.0, 0.8333, 0.3688], ["N", 1.0, 0.3333, 0.3688], ["H", 0.3333, 1.0, 0.3468], ["H", 0.1667, 0.1667, 0.3468], ["H", 0.3333, 0.5, 0.3468], ["H", 0.5, 0.8333, 0.3468], ["H", 0.6667, 0.6667, 0.3468], ["H", 0.6667, 0.1667, 0.3468], ["H", 0.8333, 0.5, 0.3468], ["H", 0.0, 0.8333, 0.3468], ["H", 1.0, 0.3333, 0.3468], ["Ga", 0.0009, 0.5006, 0.0004], ["Ga", 0.1642, 0.8313, 0.0006], ["Ga", 1.0, 0.9996, 0.9992], ["Ga", 0.1676, 0.331, 0.0001], ["Ga", 0.3371, 0.6702, 0.9995], ["Ga", 0.3302, 0.1637, 0.0005], ["Ga", 0.5004, 0.5016, 0.0005], ["Ga", 0.6665, 0.8373, 0.0], ["Ga", 0.4973, 0.9987, 0.001], ["Ga", 0.6674, 0.3354, 0.0018], ["Ga", 0.8359, 0.6728, 0.998], ["Ga", 0.8346, 0.1661, 0.0007], ["N", 0.1679, 0.6659, 0.0132], ["N", 0.3309, 0.9983, 0.0146], ["N", 0.1649, 0.1636, 0.0145], ["N", 0.3332, 0.5009, 0.0131], ["N", 0.5008, 0.8349, 0.015], ["N", 0.4979, 0.3312, 0.0138], ["N", 0.668, 0.6707, 0.0134], ["N", 0.8353, 0.0012, 0.0139], ["N", 0.6669, 0.1671, 0.0136], ["N", 0.8348, 0.5047, 0.0139], ["N", 0.9995, 0.8342, 0.0138], ["N", 0.0016, 0.3334, 0.0139], ["Ga", 0.1673, 0.6667, 0.056], ["Ga", 0.3329, 0.9998, 0.0565], ["Ga", 0.1661, 0.1657, 0.0563], ["Ga", 0.3333, 0.5003, 0.0559], ["Ga", 0.5003, 0.8334, 0.0566], ["Ga", 0.4993, 0.3327, 0.0563], ["Ga", 0.6676, 0.6677, 0.0558], ["Ga", 0.8339, 0.9999, 0.0562], ["Ga", 0.6667, 0.1664, 0.0563], ["Ga", 0.834, 0.5016, 0.0561], ["Ga", 0.9996, 0.8335, 0.056], ["Ga", 0.0006, 0.3334, 0.0562], ["N", 0.0, 0.5, 0.0701], ["N", 0.1667, 0.8333, 0.0701], ["N", 0.0, 0.0, 0.0701], ["N", 0.1667, 0.3333, 0.0701], ["N", 0.3333, 0.6667, 0.0701], ["N", 0.3333, 0.1667, 0.0701], ["N", 0.5, 0.5, 0.0701], ["N", 0.6667, 0.8333, 0.0701], ["N", 0.5, 0.0, 0.0701], ["N", 0.6667, 0.3333, 0.0701], ["N", 0.8333, 0.6667, 0.0701], ["N", 0.8333, 0.1667, 0.0701], ["Ga", 0.0, 0.5, 0.1125], ["Ga", 0.1667, 0.8333, 0.1125], ["Ga", 0.0, 0.0, 0.1125], ["Ga", 0.1667, 0.3333, 0.1125], ["Ga", 0.3333, 0.6667, 0.1125], ["Ga", 0.3333, 0.1667, 0.1125], ["Ga", 0.5, 0.5, 0.1125], ["Ga", 0.6667, 0.8333, 0.1125], ["Ga", 0.5, 0.0, 0.1125], ["Ga", 0.6667, 0.3333, 0.1125], ["Ga", 0.8333, 0.6667, 0.1125], ["Ga", 0.8333, 0.1667, 0.1125], ["N", 0.1667, 0.6667, 0.1264], ["N", 0.3333, 1.0, 0.1264], ["N", 0.1667, 0.1667, 0.1264], ["N", 0.3333, 0.5, 0.1264], ["N", 0.5, 0.8333, 0.1264], ["N", 0.5, 0.3333, 0.1264], ["N", 0.6667, 0.6667, 0.1264], ["N", 0.8333, 1.0, 0.1264], ["N", 0.6667, 0.1667, 0.1264], ["N", 0.8333, 0.5, 0.1264], ["N", 0.0, 0.8333, 0.1264], ["N", 1.0, 0.3333, 0.1264], ["Ga", 0.1667, 0.6667, 0.1688], ["Ga", 0.3333, 1.0, 0.1688], ["Ga", 0.1667, 0.1667, 0.1688], ["Ga", 0.3333, 0.5, 0.1688], ["Ga", 0.5, 0.8333, 0.1688], ["Ga", 0.5, 0.3333, 0.1688], ["Ga", 0.6667, 0.6667, 0.1688], ["Ga", 0.8333, 1.0, 0.1688], ["Ga", 0.6667, 0.1667, 0.1688], ["Ga", 0.8333, 0.5, 0.1688], ["Ga", 0.0, 0.8333, 0.1688], ["Ga", 1.0, 0.3333, 0.1688], ["N", 0.0, 0.5, 0.1826], ["N", 0.1667, 0.8333, 0.1826], ["N", 0.0, 0.0, 0.1826], ["N", 0.1667, 0.3333, 0.1826], ["N", 0.3333, 0.6667, 0.1826], ["N", 0.3333, 0.1667, 0.1826], ["N", 0.5, 0.5, 0.1826], ["N", 0.6667, 0.8333, 0.1826], ["N", 0.5, 0.0, 0.1826], ["N", 0.6667, 0.3333, 0.1826], ["N", 0.8333, 0.6667, 0.1826], ["N", 0.8333, 0.1667, 0.1826], ["Ga", 0.0, 0.5, 0.225], ["Ga", 0.1667, 0.8333, 0.225], ["Ga", 0.0, 0.0, 0.225], ["Ga", 0.1667, 0.3333, 0.225], ["Ga", 0.3333, 0.6667, 0.225], ["Ga", 0.3333, 0.1667, 0.225], ["Ga", 0.5, 0.5, 0.225], ["Ga", 0.6667, 0.8333, 0.225], ["Ga", 0.5, 0.0, 0.225], ["Ga", 0.6667, 0.3333, 0.225], ["Ga", 0.8333, 0.6667, 0.225], ["Ga", 0.8333, 0.1667, 0.225], ["N", 0.1667, 0.6667, 0.2389], ["N", 0.3333, 1.0, 0.2389], ["N", 0.1667, 0.1667, 0.2389], ["N", 0.3333, 0.5, 0.2389], ["N", 0.5, 0.8333, 0.2389], ["N", 0.5, 0.3333, 0.2389], ["N", 0.6667, 0.6667, 0.2389], ["N", 0.8333, 1.0, 0.2389], ["N", 0.6667, 0.1667, 0.2389], ["N", 0.8333, 0.5, 0.2389], ["N", 0.0, 0.8333, 0.2389], ["N", 1.0, 0.3333, 0.2389], ["H", 0.3333, 1.0, 0.261], ["H", 0.1667, 0.1667, 0.261], ["H", 0.3333, 0.5, 0.261], ["H", 0.5, 0.8333, 0.261], ["H", 0.6667, 0.6667, 0.261], ["H", 0.6667, 0.1667, 0.261], ["H", 0.8333, 0.5, 0.261], ["H", 0.0, 0.8333, 0.261], ["H", 1.0, 0.3333, 0.261], ["N", 0.8146, 0.3408, 0.6951], ["Ti", 0.6482, 0.6605, 0.6721], ["O", 0.1538, 0.8301, 0.9602], ["O", 0.7598, 0.5514, 0.8529], ["O", 0.1781, 0.38, 0.8526], ["O", 0.247, 0.0372, 0.7917], ["O", 0.0191, 0.0681, 0.8128], ["O", 0.2934, 0.6572, 0.6482], ["N", 0.1872, 0.359, 0.647], ["O", 0.9957, 0.5455, 0.6482], ["O", 0.6667, 0.4731, 0.7715], ["O", 0.5257, 0.7392, 0.9094], ["O", 0.8642, 0.0568, 0.7539], ["Ti", 0.1715, 0.1767, 0.9357], ["O", 0.4632, 0.1683, 0.8828], ["Ti", 0.5701, 0.0526, 0.8847], ["O", 0.8426, 0.7271, 0.803], ["O", 0.099, 0.9488, 0.7007], ["Ti", 0.2104, 0.1468, 0.8153], ["O", 0.8321, 0.8694, 0.6925], ["O", 0.9885, 0.9967, 0.9581], ["Ti", 0.8607, 0.519, 0.8809], ["O", 0.4066, 0.9488, 0.9098], ["O", 0.5415, 0.9047, 0.863], ["Ti", 0.7689, 0.9932, 0.6758], ["Ti", 0.3025, 0.4868, 0.6692], ["Ti", 0.9645, 0.0229, 0.7282], ["O", 0.3549, 0.6462, 0.8347], ["O", 0.6993, 0.5482, 0.6914], ["O", 0.5313, 0.4969, 0.9616], ["O", 0.9367, 0.6324, 0.7488], ["Ti", 0.4693, 0.3412, 0.8893], ["Ti", 0.0602, 0.7917, 0.7285], ["O", 0.6657, 0.1781, 0.8511], ["Ti", 0.8189, 0.4966, 0.6732], ["O", 0.4611, 0.4572, 0.863], ["O", 0.0075, 0.6855, 0.6928], ["Ti", 0.8895, 0.2168, 0.7737], ["O", 0.6343, 0.0024, 0.6964], ["Ti", 0.301, 0.3237, 0.7333], ["N", 0.1638, 0.9762, 0.9132], ["Ti", 0.6336, 0.1346, 0.8143], ["O", 0.52, 0.6652, 0.6971], ["Ti", 0.3532, 0.4778, 0.8361], ["O", 0.7518, 0.8337, 0.8501], ["O", 0.737, 0.2412, 0.7765], ["Ti", 0.6633, 0.8565, 0.8877], ["Ti", 0.6784, 0.5121, 0.9443], ["O", 0.9867, 0.4761, 0.9606], ["Ti", 0.5091, 0.679, 0.7362], ["O", 0.6406, 0.4627, 0.906], ["Ti", 0.8424, 0.3368, 0.9439], ["O", 0.4985, 0.5421, 0.6478], ["O", 0.6692, 0.8858, 0.961], ["Ti", 0.9747, 0.3321, 0.704], ["O", 0.2315, 0.107, 0.8524], ["O", 0.9875, 0.3182, 0.8061], ["O", 0.5345, 0.231, 0.8023], ["O", 0.4835, 0.12, 0.6945], ["Ti", 0.3449, 0.0148, 0.6658], ["O", 0.8299, 0.8706, 0.9114], ["O", 0.9792, 0.333, 0.7429], ["O", 0.3213, 0.3703, 0.6972], ["Ti", 0.4759, 0.4554, 0.7806], ["Ti", 0.2964, 0.9737, 0.9416], ["N", 0.3808, 0.5037, 0.7533], ["Ti", 0.4533, 0.9503, 0.7193], ["O", 0.2626, 0.8644, 0.8587], ["O", 0.4679, 0.9845, 0.9614], ["O", 0.678, 0.838, 0.649], ["O", 0.7574, 0.0593, 0.8065], ["O", 0.8378, 0.1753, 0.9595], ["Ti", 0.5068, 0.8479, 0.9405], ["O", 0.3783, 0.7054, 0.9604], ["O", 0.163, 0.8446, 0.6484], ["Ti", 0.8586, 0.0179, 0.8311], ["O", 0.0093, 0.1582, 0.9166], ["Ti", 0.8537, 0.0336, 0.9338], ["O", 0.3155, 0.137, 0.6472], ["O", 0.832, 0.6856, 0.6484], ["O", 0.7816, 0.1332, 0.6488], ["O", 0.4723, 0.8229, 0.7406], ["Ti", 0.0042, 0.3387, 0.8452], ["Ti", 0.8096, 0.6696, 0.7649], ["O", 0.1432, 0.5088, 0.6926], ["O", 0.4931, 0.0295, 0.6452], ["O", 0.1819, 0.2978, 0.9617], ["Ti", 0.2729, 0.0095, 0.8791], ["O", 0.5522, 0.5864, 0.8122], ["Ti", 0.3484, 0.8059, 0.8327], ["O", 0.9442, 0.6844, 0.9012], ["Ti", 0.5827, 0.2691, 0.7662], ["O", 0.3111, 0.8462, 0.6919], ["O", 0.667, 0.7039, 0.7522], ["O", 0.9711, 0.4779, 0.8588], ["Ti", 0.3211, 0.9358, 0.7795], ["O", 0.9493, 0.8589, 0.7466], ["O", 0.1305, 0.1671, 0.7392], ["O", 0.4326, 0.2949, 0.7525], ["Ti", 0.9859, 0.8589, 0.6698], ["O", 0.6946, 0.3572, 0.9607], ["N", 0.6883, 0.3462, 0.6491], ["Ti", 0.7194, 0.6636, 0.8319], ["O", 0.3207, 0.2878, 0.9113], ["O", 0.2343, 0.8581, 0.7443], ["Ti", 0.1596, 0.6673, 0.6717], ["O", 0.9967, 0.9882, 0.646], ["O", 0.9041, 0.1509, 0.8573], ["Ti", 0.6612, 0.1937, 0.6719], ["O", 0.8248, 0.3705, 0.9069], ["N", 0.3219, 0.3414, 0.8058], ["O", 0.3049, 0.1294, 0.9604], ["N", 0.8374, 0.6811, 0.9562], ["O", 0.4725, 0.9665, 0.8094], ["N", 0.6917, 0.0178, 0.9085], ["Ti", 0.9589, 0.8161, 0.9278], ["O", 0.9314, 0.1427, 0.6975], ["O", 0.4812, 0.0698, 0.7523], ["O", 0.2363, 0.7765, 0.8015]]}, "structure_after_r2scan": {"lattice_angstrom": [[9.567, 5.524, 0.0], [-9.567, 5.524, 0.0], [0.0, 0.0, 46.168]], "sites_fractional": [["Ga", 0.9986, 0.5031, 0.6082], ["Ga", 0.1653, 0.8353, 0.6073], ["Ga", 0.9991, 0.0013, 0.6067], ["Ga", 0.1641, 0.3332, 0.6084], ["Ga", 0.3296, 0.6654, 0.608], ["Ga", 0.3301, 0.1663, 0.6083], ["Ga", 0.4975, 0.5026, 0.6085], ["Ga", 0.6659, 0.8326, 0.608], ["Ga", 0.4994, 0.0022, 0.605], ["Ga", 0.6664, 0.3349, 0.6083], ["Ga", 0.833, 0.6686, 0.6073], ["Ga", 0.8283, 0.1642, 0.608], ["N", 0.1655, 0.6686, 0.5938], ["N", 0.3308, 0.0002, 0.593], ["N", 0.1653, 0.1672, 0.5938], ["N", 0.3324, 0.5019, 0.5935], ["N", 0.4985, 0.8323, 0.5946], ["N", 0.4981, 0.3348, 0.5952], ["N", 0.6658, 0.6668, 0.5939], ["N", 0.8315, 0.0002, 0.5938], ["N", 0.6666, 0.1692, 0.593], ["N", 0.8324, 0.5022, 0.5938], ["N", 0.9993, 0.8341, 0.5934], ["N", 0.9949, 0.3333, 0.595], ["Ga", 0.1666, 0.667, 0.5516], ["Ga", 0.3325, 0.0, 0.5512], ["Ga", 0.1669, 0.167, 0.5517], ["Ga", 0.3334, 0.5003, 0.5517], ["Ga", 0.4997, 0.8325, 0.5517], ["Ga", 0.4998, 0.3337, 0.5523], ["Ga", 0.6665, 0.6664, 0.5517], ["Ga", 0.833, 0.0001, 0.5516], ["Ga", 0.6674, 0.1677, 0.5512], ["Ga", 0.8333, 0.5003, 0.5517], ["Ga", 1.0, 0.8332, 0.5513], ["Ga", 0.9993, 0.3334, 0.5522], ["N", 0.0, 0.5, 0.5376], ["N", 0.1667, 0.8333, 0.5376], ["N", 0.0, 0.0, 0.5376], ["N", 0.1667, 0.3333, 0.5376], ["N", 0.3333, 0.6667, 0.5376], ["N", 0.3333, 0.1667, 0.5376], ["N", 0.5, 0.5, 0.5376], ["N", 0.6667, 0.8333, 0.5376], ["N", 0.5, 0.0, 0.5376], ["N", 0.6667, 0.3333, 0.5376], ["N", 0.8333, 0.6667, 0.5376], ["N", 0.8333, 0.1667, 0.5376], ["Ga", 0.0, 0.5, 0.4952], ["Ga", 0.1667, 0.8333, 0.4952], ["Ga", 0.0, 0.0, 0.4952], ["Ga", 0.1667, 0.3333, 0.4952], ["Ga", 0.3333, 0.6667, 0.4952], ["Ga", 0.3333, 0.1667, 0.4952], ["Ga", 0.5, 0.5, 0.4952], ["Ga", 0.6667, 0.8333, 0.4952], ["Ga", 0.5, 0.0, 0.4952], ["Ga", 0.6667, 0.3333, 0.4952], ["Ga", 0.8333, 0.6667, 0.4952], ["Ga", 0.8333, 0.1667, 0.4952], ["N", 0.1667, 0.6667, 0.4814], ["N", 0.3333, 1.0, 0.4814], ["N", 0.1667, 0.1667, 0.4814], ["N", 0.3333, 0.5, 0.4814], ["N", 0.5, 0.8333, 0.4814], ["N", 0.5, 0.3333, 0.4814], ["N", 0.6667, 0.6667, 0.4814], ["N", 0.8333, 1.0, 0.4814], ["N", 0.6667, 0.1667, 0.4814], ["N", 0.8333, 0.5, 0.4814], ["N", 0.0, 0.8333, 0.4814], ["N", 1.0, 0.3333, 0.4814], ["Ga", 0.1667, 0.6667, 0.439], ["Ga", 0.3333, 1.0, 0.439], ["Ga", 0.1667, 0.1667, 0.439], ["Ga", 0.3333, 0.5, 0.439], ["Ga", 0.5, 0.8333, 0.439], ["Ga", 0.5, 0.3333, 0.439], ["Ga", 0.6667, 0.6667, 0.439], ["Ga", 0.8333, 1.0, 0.439], ["Ga", 0.6667, 0.1667, 0.439], ["Ga", 0.8333, 0.5, 0.439], ["Ga", 0.0, 0.8333, 0.439], ["Ga", 1.0, 0.3333, 0.439], ["N", 0.0, 0.5, 0.4251], ["N", 0.1667, 0.8333, 0.4251], ["N", 0.0, 0.0, 0.4251], ["N", 0.1667, 0.3333, 0.4251], ["N", 0.3333, 0.6667, 0.4251], ["N", 0.3333, 0.1667, 0.4251], ["N", 0.5, 0.5, 0.4251], ["N", 0.6667, 0.8333, 0.4251], ["N", 0.5, 0.0, 0.4251], ["N", 0.6667, 0.3333, 0.4251], ["N", 0.8333, 0.6667, 0.4251], ["N", 0.8333, 0.1667, 0.4251], ["Ga", 0.0, 0.5, 0.3827], ["Ga", 0.1667, 0.8333, 0.3827], ["Ga", 0.0, 0.0, 0.3827], ["Ga", 0.1667, 0.3333, 0.3827], ["Ga", 0.3333, 0.6667, 0.3827], ["Ga", 0.3333, 0.1667, 0.3827], ["Ga", 0.5, 0.5, 0.3827], ["Ga", 0.6667, 0.8333, 0.3827], ["Ga", 0.5, 0.0, 0.3827], ["Ga", 0.6667, 0.3333, 0.3827], ["Ga", 0.8333, 0.6667, 0.3827], ["Ga", 0.8333, 0.1667, 0.3827], ["N", 0.1667, 0.6667, 0.3688], ["N", 0.3333, 1.0, 0.3688], ["N", 0.1667, 0.1667, 0.3688], ["N", 0.3333, 0.5, 0.3688], ["N", 0.5, 0.8333, 0.3688], ["N", 0.5, 0.3333, 0.3688], ["N", 0.6667, 0.6667, 0.3688], ["N", 0.8333, 1.0, 0.3688], ["N", 0.6667, 0.1667, 0.3688], ["N", 0.8333, 0.5, 0.3688], ["N", 0.0, 0.8333, 0.3688], ["N", 1.0, 0.3333, 0.3688], ["H", 0.3333, 1.0, 0.3468], ["H", 0.1667, 0.1667, 0.3468], ["H", 0.3333, 0.5, 0.3468], ["H", 0.5, 0.8333, 0.3468], ["H", 0.6667, 0.6667, 0.3468], ["H", 0.6667, 0.1667, 0.3468], ["H", 0.8333, 0.5, 0.3468], ["H", 0.0, 0.8333, 0.3468], ["H", 1.0, 0.3333, 0.3468], ["Ga", 0.0019, 0.4993, 0.0004], ["Ga", 0.1651, 0.8299, 0.0006], ["Ga", 0.0018, 0.9983, 0.9993], ["Ga", 0.1693, 0.3299, 0.0001], ["Ga", 0.3384, 0.6692, 0.9992], ["Ga", 0.3311, 0.1611, 0.0001], ["Ga", 0.5024, 0.5002, 0.0004], ["Ga", 0.6676, 0.8367, 0.9994], ["Ga", 0.4984, 0.9976, 0.0009], ["Ga", 0.6691, 0.3338, 0.0017], ["Ga", 0.837, 0.6708, 0.998], ["Ga", 0.836, 0.1646, 0.0004], ["N", 0.1692, 0.6649, 0.0133], ["N", 0.3316, 0.9964, 0.0147], ["N", 0.1668, 0.1627, 0.0145], ["N", 0.3351, 0.5001, 0.013], ["N", 0.5023, 0.8339, 0.0148], ["N", 0.499, 0.3293, 0.0136], ["N", 0.6693, 0.6701, 0.0132], ["N", 0.8369, 0.0002, 0.0137], ["N", 0.6686, 0.1659, 0.0135], ["N", 0.836, 0.503, 0.014], ["N", 0.0008, 0.8331, 0.0138], ["N", 0.0029, 0.332, 0.0138], ["Ga", 0.1674, 0.6666, 0.0559], ["Ga", 0.333, 0.9996, 0.0564], ["Ga", 0.1664, 0.1657, 0.0563], ["Ga", 0.3336, 0.5003, 0.0558], ["Ga", 0.5005, 0.8333, 0.0564], ["Ga", 0.4993, 0.3324, 0.0562], ["Ga", 0.6677, 0.6679, 0.0556], ["Ga", 0.8339, 0.9998, 0.056], ["Ga", 0.6668, 0.1662, 0.0562], ["Ga", 0.8341, 0.5015, 0.0561], ["Ga", 0.9997, 0.8333, 0.056], ["Ga", 0.0006, 0.3331, 0.0561], ["N", 0.0, 0.5, 0.0701], ["N", 0.1667, 0.8333, 0.0701], ["N", 0.0, 0.0, 0.0701], ["N", 0.1667, 0.3333, 0.0701], ["N", 0.3333, 0.6667, 0.0701], ["N", 0.3333, 0.1667, 0.0701], ["N", 0.5, 0.5, 0.0701], ["N", 0.6667, 0.8333, 0.0701], ["N", 0.5, 0.0, 0.0701], ["N", 0.6667, 0.3333, 0.0701], ["N", 0.8333, 0.6667, 0.0701], ["N", 0.8333, 0.1667, 0.0701], ["Ga", 0.0, 0.5, 0.1125], ["Ga", 0.1667, 0.8333, 0.1125], ["Ga", 0.0, 0.0, 0.1125], ["Ga", 0.1667, 0.3333, 0.1125], ["Ga", 0.3333, 0.6667, 0.1125], ["Ga", 0.3333, 0.1667, 0.1125], ["Ga", 0.5, 0.5, 0.1125], ["Ga", 0.6667, 0.8333, 0.1125], ["Ga", 0.5, 0.0, 0.1125], ["Ga", 0.6667, 0.3333, 0.1125], ["Ga", 0.8333, 0.6667, 0.1125], ["Ga", 0.8333, 0.1667, 0.1125], ["N", 0.1667, 0.6667, 0.1264], ["N", 0.3333, 1.0, 0.1264], ["N", 0.1667, 0.1667, 0.1264], ["N", 0.3333, 0.5, 0.1264], ["N", 0.5, 0.8333, 0.1264], ["N", 0.5, 0.3333, 0.1264], ["N", 0.6667, 0.6667, 0.1264], ["N", 0.8333, 1.0, 0.1264], ["N", 0.6667, 0.1667, 0.1264], ["N", 0.8333, 0.5, 0.1264], ["N", 0.0, 0.8333, 0.1264], ["N", 1.0, 0.3333, 0.1264], ["Ga", 0.1667, 0.6667, 0.1688], ["Ga", 0.3333, 1.0, 0.1688], ["Ga", 0.1667, 0.1667, 0.1688], ["Ga", 0.3333, 0.5, 0.1688], ["Ga", 0.5, 0.8333, 0.1688], ["Ga", 0.5, 0.3333, 0.1688], ["Ga", 0.6667, 0.6667, 0.1688], ["Ga", 0.8333, 1.0, 0.1688], ["Ga", 0.6667, 0.1667, 0.1688], ["Ga", 0.8333, 0.5, 0.1688], ["Ga", 0.0, 0.8333, 0.1688], ["Ga", 1.0, 0.3333, 0.1688], ["N", 0.0, 0.5, 0.1826], ["N", 0.1667, 0.8333, 0.1826], ["N", 0.0, 0.0, 0.1826], ["N", 0.1667, 0.3333, 0.1826], ["N", 0.3333, 0.6667, 0.1826], ["N", 0.3333, 0.1667, 0.1826], ["N", 0.5, 0.5, 0.1826], ["N", 0.6667, 0.8333, 0.1826], ["N", 0.5, 0.0, 0.1826], ["N", 0.6667, 0.3333, 0.1826], ["N", 0.8333, 0.6667, 0.1826], ["N", 0.8333, 0.1667, 0.1826], ["Ga", 0.0, 0.5, 0.225], ["Ga", 0.1667, 0.8333, 0.225], ["Ga", 0.0, 0.0, 0.225], ["Ga", 0.1667, 0.3333, 0.225], ["Ga", 0.3333, 0.6667, 0.225], ["Ga", 0.3333, 0.1667, 0.225], ["Ga", 0.5, 0.5, 0.225], ["Ga", 0.6667, 0.8333, 0.225], ["Ga", 0.5, 0.0, 0.225], ["Ga", 0.6667, 0.3333, 0.225], ["Ga", 0.8333, 0.6667, 0.225], ["Ga", 0.8333, 0.1667, 0.225], ["N", 0.1667, 0.6667, 0.2389], ["N", 0.3333, 1.0, 0.2389], ["N", 0.1667, 0.1667, 0.2389], ["N", 0.3333, 0.5, 0.2389], ["N", 0.5, 0.8333, 0.2389], ["N", 0.5, 0.3333, 0.2389], ["N", 0.6667, 0.6667, 0.2389], ["N", 0.8333, 1.0, 0.2389], ["N", 0.6667, 0.1667, 0.2389], ["N", 0.8333, 0.5, 0.2389], ["N", 0.0, 0.8333, 0.2389], ["N", 1.0, 0.3333, 0.2389], ["H", 0.3333, 1.0, 0.261], ["H", 0.1667, 0.1667, 0.261], ["H", 0.3333, 0.5, 0.261], ["H", 0.5, 0.8333, 0.261], ["H", 0.6667, 0.6667, 0.261], ["H", 0.6667, 0.1667, 0.261], ["H", 0.8333, 0.5, 0.261], ["H", 0.0, 0.8333, 0.261], ["H", 1.0, 0.3333, 0.261], ["N", 0.8296, 0.3318, 0.6932], ["Ti", 0.6568, 0.6552, 0.6737], ["O", 0.1527, 0.8244, 0.9601], ["O", 0.7614, 0.5375, 0.8536], ["O", 0.182, 0.3681, 0.8506], ["O", 0.2515, 0.0179, 0.7917], ["O", 0.0243, 0.0574, 0.8108], ["O", 0.2996, 0.6523, 0.6483], ["N", 0.1813, 0.351, 0.6478], ["O", 0.004, 0.5412, 0.6479], ["O", 0.6656, 0.4502, 0.7723], ["O", 0.5335, 0.7278, 0.9102], ["O", 0.8558, 0.0407, 0.7527], ["Ti", 0.1713, 0.1716, 0.9368], ["O", 0.4596, 0.149, 0.885], ["Ti", 0.567, 0.0289, 0.884], ["O", 0.8476, 0.7084, 0.8029], ["O", 0.0822, 0.9328, 0.7017], ["Ti", 0.2156, 0.1342, 0.8133], ["O", 0.8187, 0.8441, 0.6914], ["O", 0.995, 0.9941, 0.9583], ["Ti", 0.8679, 0.5096, 0.8807], ["O", 0.4137, 0.9227, 0.9114], ["O", 0.5481, 0.8838, 0.8628], ["Ti", 0.777, 0.9788, 0.6743], ["Ti", 0.3068, 0.4763, 0.6688], ["Ti", 0.9632, 0.0076, 0.7284], ["O", 0.3653, 0.6332, 0.8335], ["O", 0.7084, 0.5407, 0.6914], ["O", 0.5358, 0.492, 0.9618], ["O", 0.9246, 0.6079, 0.748], ["Ti", 0.4701, 0.3266, 0.8904], ["Ti", 0.0437, 0.7703, 0.7285], ["O", 0.6562, 0.1538, 0.8501], ["Ti", 0.8286, 0.4892, 0.6729], ["O", 0.4598, 0.4352, 0.863], ["O", 0.0115, 0.6748, 0.6921], ["Ti", 0.8905, 0.2033, 0.7722], ["O", 0.6428, 0.9899, 0.6959], ["Ti", 0.2919, 0.3058, 0.7347], ["N", 0.1683, 0.9637, 0.9123], ["Ti", 0.6335, 0.1121, 0.8131], ["O", 0.5216, 0.6465, 0.6985], ["Ti", 0.3596, 0.462, 0.8352], ["O", 0.7619, 0.8238, 0.8497], ["O", 0.7342, 0.2215, 0.774], ["Ti", 0.67, 0.8422, 0.8879], ["Ti", 0.6824, 0.5075, 0.9442], ["O", 0.9896, 0.4743, 0.9607], ["Ti", 0.4958, 0.6578, 0.7372], ["O", 0.6404, 0.4518, 0.9064], ["Ti", 0.847, 0.3332, 0.9441], ["O", 0.499, 0.5334, 0.6484], ["O", 0.6717, 0.8835, 0.9605], ["Ti", 0.9885, 0.3195, 0.7023], ["O", 0.2331, 0.1001, 0.8512], ["O", 0.9877, 0.3069, 0.8045], ["O", 0.5294, 0.2035, 0.8014], ["O", 0.4989, 0.1176, 0.6936], ["Ti", 0.3579, 0.0144, 0.666], ["O", 0.8365, 0.8627, 0.9118], ["O", 0.9874, 0.3177, 0.7408], ["O", 0.3014, 0.3525, 0.6987], ["Ti", 0.4861, 0.4518, 0.7789], ["Ti", 0.2986, 0.9646, 0.9413], ["N", 0.3665, 0.4848, 0.7536], ["Ti", 0.4726, 0.9435, 0.7172], ["O", 0.283, 0.8643, 0.8582], ["O", 0.4699, 0.9823, 0.9616], ["O", 0.6768, 0.8272, 0.6481], ["O", 0.7634, 0.0465, 0.8057], ["O", 0.8408, 0.1719, 0.9593], ["Ti", 0.5043, 0.84, 0.9394], ["O", 0.3763, 0.7011, 0.9602], ["O", 0.1636, 0.8442, 0.6486], ["Ti", 0.8666, 0.0079, 0.8304], ["O", 0.012, 0.1505, 0.9169], ["Ti", 0.8549, 0.0234, 0.9337], ["O", 0.3239, 0.1345, 0.6475], ["O", 0.8385, 0.6777, 0.6481], ["O", 0.7886, 0.1244, 0.6481], ["O", 0.4623, 0.805, 0.7404], ["Ti", 0.0092, 0.3289, 0.8436], ["Ti", 0.8024, 0.6467, 0.7655], ["O", 0.1534, 0.5074, 0.693], ["O", 0.5, 0.0227, 0.6446], ["O", 0.1845, 0.2968, 0.9618], ["Ti", 0.2737, 0.0024, 0.8774], ["O", 0.5579, 0.5695, 0.8133], ["Ti", 0.3557, 0.7906, 0.8317], ["O", 0.9491, 0.6747, 0.9014], ["Ti", 0.5771, 0.2469, 0.7656], ["O", 0.3199, 0.8452, 0.6917], ["O", 0.6381, 0.6602, 0.7569], ["O", 0.9759, 0.4673, 0.8583], ["Ti", 0.3167, 0.9107, 0.7781], ["O", 0.925, 0.831, 0.7461], ["O", 0.1261, 0.143, 0.7427], ["O", 0.4347, 0.2865, 0.7511], ["Ti", 0.9953, 0.849, 0.6679], ["O", 0.699, 0.3533, 0.9608], ["N", 0.6961, 0.34, 0.6489], ["Ti", 0.7261, 0.652, 0.8321], ["O", 0.322, 0.2771, 0.9121], ["O", 0.2093, 0.8314, 0.7458], ["Ti", 0.166, 0.6581, 0.6722], ["O", 0.9876, 0.979, 0.6466], ["O", 0.911, 0.143, 0.8561], ["Ti", 0.6738, 0.1876, 0.6706], ["O", 0.8281, 0.3641, 0.9069], ["N", 0.3317, 0.3286, 0.8045], ["O", 0.3022, 0.1193, 0.9605], ["N", 0.8424, 0.675, 0.9565], ["O", 0.4777, 0.9417, 0.8067], ["N", 0.6984, 0.0082, 0.9073], ["Ti", 0.968, 0.8072, 0.9281], ["O", 0.9389, 0.1249, 0.697], ["O", 0.474, 0.0497, 0.7503], ["O", 0.2371, 0.7561, 0.8018]]}, "definitions": "The barrier for holes is the channel's valence edge less the insulator's, and that for electrons is the insulator's conduction edge less the channel's. By our own rule, the glass's valence edge passes over one filled level for every 20 anions, which in oxides usually puts it 0.2 to 0.7 eV under the highest, and with nitrogen can put it further. Its conduction edge passes over up to as many empty levels that are spread over fewer than ten atoms.", "run_times": ["r²SCAN and HSE06 on the channel's crystal (4 atoms): 11 s on 16 vCPUs (Intel Xeon).", "melt, quench and vibrations of the glass with PET-MAD, 6 runs (105 atoms): 2,280 to 2,873 s each on 4 vCPUs (AMD EPYC).", "r²SCAN relaxation of the glass in the DFT code, 6 runs (105 atoms): 161 to 489 s each on 16 vCPUs (AMD EPYC).", "levels of the glass in the DFT code, once with HSE06 and twice with dielectric-dependent PBE0, 6 runs (105 atoms): 326 to 529 s each on 16 vCPUs (AMD EPYC, Intel Xeon).", "melt and quench of the insulator on the channel with PET-MAD, 10 runs (287 atoms): 618 to 3,534 s each on 16 vCPUs (AMD EPYC, Intel Xeon).", "r²SCAN relaxation of the stack in the DFT code, 10 runs (377 atoms): 411 to 953 s each on 16 vCPUs (AMD EPYC, Intel Xeon)."]}